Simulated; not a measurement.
{"subject": "A step of wet etching: the Si–Si bond of Si(BH₃⁻)(SiH₃)(OH)–SiH₃, attacked in water by peracetic acid, as an oxidant, with 3 further water molecules", "context": "The cluster is a free molecule that stands for one site of silicon with boron, with no lattice to hold it. The etchant is met in mixtures of HF, H₂O₂ and acetic acid. Clusters and etchants are crossed systematically, so this needn't be a workable etch, and one step's rate isn't a film's etch rate.", "cluster_smiles": "[BH3-][Si:1](O)([SiH3])[SiH3:2]", "etchant_smiles": "[OH:3][O:4]C(C)=O", "numbered_atoms": "1 is the centre, 2 leaves it, and 3 or an atom like it attacks, and parts from 4. Protons on N, O, S and halogens are free to move, so the names are of the starting forms.", "total_charge": -1, "method": {"search": "A learned potential (OrbMol-v2), with a correction for the solvent that we fitted to DFT, searched at random for the complexes, intermediates and saddles, with protons passing directly or by way of the other molecules. It kept only paths on which the named etchant breaks the named bond, though a water may bind the centre too, and which leave the cluster's other bonds whole. So an attack by another of the molecules, on another bond or on a capping group may be faster. Most of that search ran on a quicker network that we taught to copy the potential, which then refined the lowest. A further search sought only a 1,2-shift, in which the oxidant's O binds one end of the bond, and the other end moves on to it as the oxidant splits. All structures are closed shells, so no path by way of radicals, or of the solid's own electrons and holes, was searched.", "structures_and_vibrations": "B3LYP-D4 in PySCF, in a C-PCM continuum of water with SMD's radii (but at least 2 Å for metals), then converged the lowest candidates, followed each saddle downhill to both its ends by relaxations in short steps, and gave the vibrations, by differences of its forces. Its basis is def2-SVP on H to F, and def2-TZVP on heavier atoms without the main groups' f functions, with diffuse functions on N, chalcogens and halogens. Every structure, vibration and energy here is from DFT or beyond. ", "energies": "Final energies are single points by PySCF, in the def2-TZVPD basis with density fitting, in SMD's continuum of water at 25 °C, with SMD18's radii for Br and I and at least 2 Å for each metal. Elements past Kr have def2's scalar-relativistic core potentials, and there is no other relativity, no spin–orbit coupling and no counterpoise correction. The second continuum is C-PCM, with 1.2 times the van der Waals radii (1.32 Å for H, and at least 2.4 Å for metals) and no surface tensions. The values in a vacuum are on the same structures. There most ions with two or more negative charges don't bind their last electrons, which only the basis holds in. CCSD(T) is a composite estimate of its basis limit in a vacuum, with ωB97M-V's solvation energy added: Hartree–Fock in quadruple zeta, MP2's correlation extrapolated from triple and quadruple zeta (both by PySCF), and Psi4's DLPNO-CCSD(T) less its local MP2 in triple zeta, with its normal cut-offs, but for a tight one on pairs and looser ones on triples. The bases are jun-cc-pV(n+d)Z for H, B to F and Al to Cl, cc-pwCVnZ for the d block, and aug-cc-pwCVnZ less its highest diffuse shell for the heavier p block, with core potentials from Cu on. The d block's outer cores and the heavier p block's d shells are correlated, and other cores are frozen. On 14 small reactions of ours, the local approximation was 0.014 eV (0.6% of their mean size) from canonical CCSD(T) on average, and at most 0.04 eV (3%), and bound every complex a little too weakly.", "charges_and_bond_orders": "Charges, Wiberg's bond orders (both in intrinsic atomic orbitals) and frontier levels are ωB97M-V's in SMD. Atoms are numbered by their lines in that point's own structure, and angles are in degrees.", "free_energies": "A free energy adds to each method's energy the zero-point and thermal terms of a rigid rotor and harmonic oscillator, with Grimme's free-rotor entropy for soft modes, at 1 mol/L. Each state is the lowest arrangement that was found for it, with no symmetry number or entropy of conformers, so values are for one bond. Changes of conformer and of hydrogen bonds, the moves of protons away from an intermediate's centre or within the reactants' and products' complexes, and a metal's uptake of water are all taken to be fast.", "barriers_and_rates": "The barrier is the largest rise in free energy along the path, from the separate reactants, their complex, or any intermediate that is reached before that rise's top. B3LYP-D4, with estimated thermal terms, judges which minima off the path are so reached. But where such a minimum seemed deep enough to raise the barrier, and its way in lay within about 30 kJ/mol of that top, ωB97M-V at 25 °C settles it for all methods. Every method's barrier is along the path that is lowest by ωB97M-V, which needn't be its own lowest. Rates are Eyring's, with no tunnelling or recrossing. The continuum is that of pure water at 25 °C at every temperature, which is a rough stand-in for a hot or concentrated bath, and its own entropy is counted in the energy. Bringing molecules together costs a gas's entropy here, so a barrier from the separate reactants probably grows too fast with temperature, by roughly 15 kJ/mol in 100 K, and these rates give no reliable activation energy."}, "known_errors": "These calculations missed their check against measurements, in every method. On 31 measured rates of molecules in water, ωB97M-V's barriers are 13 kJ/mol (17%) off on average, which is over a hundredfold in rate. It orders 49 of 53 clearly different pairs of molecules' rates rightly, but its differences are about as far off as the measured ones are large. Against 19 etch rates of Si, Ge and their compounds, each taken as one site's barrier, it's 27 kJ/mol (30%) off, and orders only 16 of 21 clear pairs rightly, so it doesn't predict selectivities. Its 22 activation energies are 30 kJ/mol (51%) too low on average. No molecule tested an oxidation, fluoride's attack on Si, or any bond of Si or Ge but Si–O, and nothing tested HfO₂, ZrO₂, a low-k film or any III–V compound but AlN. For Si–Si and Si–H bonds, ωB97M-V's barriers are 4 kJ/mol (5%) off on average against five etch rates of silicon, in baths with no oxidant. In our oxidations by peroxides, ωB97M-V is on average 14 kJ/mol (about 12% of the barrier) above CCSD(T) at 100 highest saddles whose O–O is over 1.7 Å, by up to 49, but on average level with it at 292 shorter ones. So a barrier with a long O–O is probably too high, and its choice between two mechanisms with unlike O–O lengths is unreliable. The products' complex is the lowest oxidised form that was found, which may lie further steps beyond the last saddle. In our own tests, three new searches in place of the one, with an earlier and less thorough way of following them up, moved 102 barriers by 4 kJ/mol (6%) on average, 13 of them by over 10, and by at most 26. Converging and vibrating the structures again in a triple-zeta basis on every atom moved 21 smaller cases' barriers by 1.2 kJ/mol (1.4%) on average, and by at most 4. The forces leave out the grid's response. Adding it, on a finer grid, moved 34 structures' free energies by 0.3 kJ/mol on average (0.4% of a typical barrier), and by at most 3.", "separate_reactants": {"about": "The zero of every level is the cluster alone at 1 mol/L, and the etchant together with its waters at 1 mol/L, each in the continuum.", "cluster": {"centre": "Si2", "centre's_charge": 0.69, "centre's_neighbours": [{"atoms": "Si2–Si5", "group": "SiH₃, which leaves", "length_ang": 2.366, "bond_order": 0.94, "charge": 0.3}, {"atoms": "Si2–B1", "group": "BH₃", "length_ang": 2.0, "bond_order": 1.02, "charge": -0.73, "angle_from_the_leaving_atom": 115}, {"atoms": "Si2–O3", "group": "OH", "length_ang": 1.711, "bond_order": 0.7, "charge": -0.91, "hydrogen_bonds_accepted": 0, "angle_from_the_leaving_atom": 107}, {"atoms": "Si2–Si4", "group": "SiH₃", "length_ang": 2.365, "bond_order": 0.94, "charge": 0.3, "angle_from_the_leaving_atom": 102}], "highest_filled_eV": -8.431, "lowest_empty_eV": 0.899}, "etchant_with_its_waters": {"molecules": "C₂H₄O₃ + 3 H₂O", "highest_filled_eV": -11.032}}, "mechanism": "oxidation in one step", "lowest_path_found": [{"point": "the reactants' complex", "molecules": "BSi₃H₁₀O⁻ + C₂H₄O₃ + 3 H₂O", "free_energy_at_25_C_kJ_per_mol": {"ωB97M-V": 15.1, "PBE0-D3(BJ)": 14.2, "r²SCAN-D4": 12.5, "LC-ωPBE-D3(BJ)": 17.6, "ωB97M-V in C-PCM": 17.2}, "energy_without_thermal_terms_by_ωB97M-V_kJ_per_mol": -45.8, "centre": "Si2", "centre's_charge": 0.66, "centre's_neighbours": [{"atoms": "Si2–Si5", "group": "SiH₃, which leaves", "length_ang": 2.365, "bond_order": 0.94, "charge": 0.31}, {"atoms": "Si2–B1", "group": "BH₃", "length_ang": 2.004, "bond_order": 1.01, "charge": -0.76, "angle_from_the_leaving_atom": 114}, {"atoms": "Si2–O3", "group": "OH", "length_ang": 1.717, "bond_order": 0.69, "charge": -0.87, "hydrogen_bonds_accepted": 1, "angle_from_the_leaving_atom": 105}, {"atoms": "Si2–Si4", "group": "SiH₃", "length_ang": 2.361, "bond_order": 0.96, "charge": 0.32, "angle_from_the_leaving_atom": 102}]}, {"point": "saddle 1", "what": "Between the two ends of its descents, Si2–O6 forms, Si5–O6 forms, Si2–Si5 breaks, O6–O7 breaks, H17 moves from O3 to O11 and H28 moves from O11 to O10.", "unstable_mode_per_cm": "478i", "that_mode_mostly_changes": ["O6–O7", "Si2–O6", "Si5–O6"], "free_energy_at_25_C_kJ_per_mol": {"ωB97M-V": 94.7, "PBE0-D3(BJ)": 84.4, "r²SCAN-D4": 58.1, "LC-ωPBE-D3(BJ)": 110.7, "ωB97M-V in C-PCM": 94.6}, "energy_without_thermal_terms_by_ωB97M-V_kJ_per_mol": 39.8, "centre": "Si2", "centre's_charge": 0.54, "centre's_neighbours": [{"atoms": "Si2–Si5", "group": "SiH₃(O), which leaves", "length_ang": 2.388, "bond_order": 0.81, "charge": 0.56}, {"atoms": "Si2–B1", "group": "BH₃", "length_ang": 2.006, "bond_order": 1.02, "charge": -0.72, "angle_from_the_leaving_atom": 116}, {"atoms": "Si2–O3", "group": "OH₂", "length_ang": 1.806, "bond_order": 0.54, "charge": -0.71, "hydrogen_bonds_accepted": 0, "angle_from_the_leaving_atom": 117}, {"atoms": "Si2–Si4", "group": "SiH₃", "length_ang": 2.363, "bond_order": 0.96, "charge": 0.34, "angle_from_the_leaving_atom": 99}, {"atoms": "Si2–O6", "group": "O(O)(Si)", "length_ang": 2.8, "bond_order": 0.1, "charge": -0.55, "hydrogen_bonds_accepted": 1, "angle_from_the_leaving_atom": 40}], "other_changing_bonds": [{"atoms": "O3–H17", "length_ang": 1.03, "bond_order": 0.64}, {"atoms": "Si5–O6", "length_ang": 1.834, "bond_order": 0.41}, {"atoms": "O6–O7", "length_ang": 1.588, "bond_order": 0.8}, {"atoms": "O11–H17", "length_ang": 1.513, "bond_order": 0.19}]}, {"point": "the products' complex", "molecules": "BSi₃H₁₀O₂⁻ + C₂H₄O₂ + 3 H₂O", "free_energy_at_25_C_kJ_per_mol": {"ωB97M-V": -510.9, "PBE0-D3(BJ)": -485.2, "r²SCAN-D4": -494.1, "LC-ωPBE-D3(BJ)": -501.5, "ωB97M-V in C-PCM": -508.7}, "energy_without_thermal_terms_by_ωB97M-V_kJ_per_mol": -577.3, "centre": "Si2", "centre's_charge": 1.15, "centre's_neighbours": [{"atoms": "Si2–Si5", "group": "SiH₃(O), which leaves", "length_ang": 3.083, "bond_order": 0, "charge": 1.01}, {"atoms": "Si2–B1", "group": "BH₃", "length_ang": 1.98, "bond_order": 1.0, "charge": -0.79}, {"atoms": "Si2–O3", "group": "OH", "length_ang": 1.687, "bond_order": 0.73, "charge": -0.88, "hydrogen_bonds_accepted": 1}, {"atoms": "Si2–Si4", "group": "SiH₃", "length_ang": 2.372, "bond_order": 0.91, "charge": 0.28}, {"atoms": "Si2–O6", "group": "O(Si)", "length_ang": 1.712, "bond_order": 0.65, "charge": -0.99, "hydrogen_bonds_accepted": 1}]}], "barrier": {"at_25_C_kJ_per_mol": {"ωB97M-V": 94.7, "PBE0-D3(BJ)": 84.4, "r²SCAN-D4": 58.1, "LC-ωPBE-D3(BJ)": 110.7, "ωB97M-V in C-PCM": 94.6}, "range_over_the_methods_kJ_per_mol": 52.6, "that_range_as_percent_of_ωB97M-V's_barrier": 56, "by_ωB97M-V_it_runs": "from the separate reactants to saddle 1", "its_parts_by_ωB97M-V_kJ_per_mol": {"energy_in_a_vacuum": 15.3, "the_continuum": 24.6, "zero_point_energy": 2.0, "thermal_enthalpy": -1.0, "minus_T_times_entropy": 53.8}, "the_same_rise_by_the_structures'_B3LYP-D4_kJ_per_mol": 84.6}, "rates": [{"celsius": 25, "barrier_by_ωB97M-V_kJ_per_mol": 94.7, "log10_of_the_rate_per_second_with_1_mol_per_L_of_etchant": {"ωB97M-V": -3.8, "PBE0-D3(BJ)": -2.0, "r²SCAN-D4": 2.6, "LC-ωPBE-D3(BJ)": -6.6, "ωB97M-V in C-PCM": -3.8}, "log10_of_the_dilute_rate_constant_from_the_separate_reactants_by_ωB97M-V_L_per_mol_s": -3.8}, {"celsius": 80, "barrier_by_ωB97M-V_kJ_per_mol": 105.1, "log10_of_the_rate_per_second_with_1_mol_per_L_of_etchant": {"ωB97M-V": -2.7, "PBE0-D3(BJ)": -1.2, "r²SCAN-D4": 2.7, "LC-ωPBE-D3(BJ)": -5.0, "ωB97M-V in C-PCM": -2.7}}], "rival_saddles": [{"between_the_same_states_as": "saddle 1", "point": "saddle 2", "what": "Between the two ends of its descents, Si2–O6 forms, Si5–O6 forms, Si2–Si5 breaks, O6–O7 breaks, H17 moves from O3 to O13, H24 moves from O6 to O11, H29 moves from O11 to O12, H31 moves from O12 to O3 and H32 moves from O13 to O10.", "unstable_mode_per_cm": "581i", "that_mode_mostly_changes": ["O6–O7", "Si5–O6", "Si2–O6"], "free_energy_at_25_C_kJ_per_mol": {"ωB97M-V": 109.5, "PBE0-D3(BJ)": 92.1, "r²SCAN-D4": 57.2, "LC-ωPBE-D3(BJ)": 131.3, "ωB97M-V in C-PCM": 108.3}, "energy_without_thermal_terms_by_ωB97M-V_kJ_per_mol": 47.5, "centre": "Si2", "centre's_charge": 0.7, "centre's_neighbours": [{"atoms": "Si2–Si5", "group": "SiH₃(O), which leaves", "length_ang": 2.454, "bond_order": 0.77, "charge": 0.38}, {"atoms": "Si2–B1", "group": "BH₃", "length_ang": 2.003, "bond_order": 1.01, "charge": -0.71, "angle_from_the_leaving_atom": 109}, {"atoms": "Si2–O3", "group": "OH", "length_ang": 1.691, "bond_order": 0.72, "charge": -0.88, "hydrogen_bonds_accepted": 1, "angle_from_the_leaving_atom": 119}, {"atoms": "Si2–Si4", "group": "SiH₃", "length_ang": 2.375, "bond_order": 0.93, "charge": 0.32, "angle_from_the_leaving_atom": 93}, {"atoms": "Si2–O6", "group": "OH(O)(Si)", "length_ang": 2.882, "bond_order": 0.08, "charge": -0.4, "hydrogen_bonds_accepted": 0, "angle_from_the_leaving_atom": 47}], "other_changing_bonds": [{"atoms": "Si5–O6", "length_ang": 2.176, "bond_order": 0.25}, {"atoms": "O6–O7", "length_ang": 1.653, "bond_order": 0.74}, {"atoms": "O11–H24", "length_ang": 1.608, "bond_order": 0.16}]}], "net_reaction": {"about": "That bond's reaction with the neutral reagent, between separate molecules in the continuum with no explicit water, each at 1 mol/L but for water, which is pure. The path's own products may differ from these, as by taking up water. Against eight measured equilibria, ωB97M-V's net reactions are 28 kJ/mol (109%) too favourable for the four in which HF replaces a borate's OH, and 6 (47%) off on average for the rest.", "smiles": "CC(=O)OO + [BH3-][Si](O)([SiH3])[SiH3] >> CC(=O)O + [BH3-][Si](O)([SiH3])O[SiH3]", "free_energy_at_25_C_kJ_per_mol": {"ωB97M-V": -526.0, "PBE0-D3(BJ)": -494.9, "r²SCAN-D4": -502.3, "LC-ωPBE-D3(BJ)": -515.6, "CCSD(T)": -530.8, "ωB97M-V in C-PCM": -525.2}, "energy_without_thermal_terms_by_ωB97M-V_kJ_per_mol": -534.2}, "other_saddles_or_held_points": {"about": "These are the structures' own B3LYP-D4 energies, with no thermal terms, above the reactants' complex. None is on the paths above.", "list": [{"between": ["the products' complex", "an adduct"], "is_a_saddle": true, "energy_kJ_per_mol": 92.6, "changing_bonds_ang": ["Si–Si 2.39", "Si–O 1.91", "Si–O 2.64", "O–O 1.54"]}]}, "starts_in_the_search": 14154, "series": ["Si(SiH₃)(OH)R–SiH₃, in which what changes is the group R on the centre", "Si(BH₃⁻)(SiH₃)(OH)–SiH₃ with each etchant"], "structures_ang": {"the separate cluster": ["B 1.246 1.333 1.239", "Si 0.284 0.367 -0.224", "O 0.659 1.012 -1.764", "Si -2.073 0.405 -0.034", "Si 0.738 -1.952 -0.334", "H 2.466 1.209 1.079", "H 0.921 2.526 1.223", "H 0.902 0.811 2.307", "H 0.239 0.589 -2.528", "H -2.618 1.793 0.061", "H -2.786 -0.239 -1.179", "H -2.529 -0.309 1.197", "H 2.199 -2.247 -0.440", "H 0.256 -2.656 0.892", "H 0.095 -2.642 -1.494"], "the reactants' complex": ["B -0.310 -0.799 2.259", "Si 0.786 0.672 1.452", "O 1.345 0.395 -0.148", "Si -0.327 2.752 1.338", "Si 2.732 1.206 2.686", "O 0.162 1.251 -2.266", "O -1.161 1.305 -1.725", "C -1.810 0.124 -1.764", "C -3.149 0.233 -1.108", "O -1.330 -0.888 -2.240", "O 1.865 -2.165 -0.843", "O 1.124 -1.550 -3.469", "O -0.754 -2.915 -0.201", "H 0.354 -1.839 2.309", "H -0.631 -0.440 3.397", "H -1.329 -0.959 1.576", "H 1.580 -0.553 -0.352", "H 0.266 3.700 0.349", "H -0.255 3.429 2.668", "H -1.776 2.637 1.009", "H 3.677 0.051 2.775", "H 2.403 1.589 4.091", "H 3.522 2.339 2.115", "H 0.304 -1.146 -3.111", "H -3.485 1.274 -1.032", "H -3.048 -0.186 -0.093", "H -3.873 -0.375 -1.667", "H 1.748 -2.017 -1.810", "H 1.001 -2.551 -0.569", "H 1.633 -0.803 -3.818", "H -1.121 -2.390 -0.935", "H 0.694 0.941 -1.448", "H -0.837 -2.321 0.575"], "saddle 1": ["B 0.562 3.040 -1.566", "Si 0.459 1.037 -1.517", "O 1.841 0.473 -0.500", "Si 0.954 -0.124 -3.515", "Si -1.690 0.100 -1.063", "O -0.883 -0.322 0.530", "O -1.773 -1.081 1.603", "C -1.356 -2.303 1.854", "C -2.256 -3.023 2.826", "O -0.359 -2.827 1.362", "O 1.805 -2.028 -0.054", "O -0.335 1.708 2.266", "O 2.277 1.778 1.651", "H 1.664 3.358 -2.025", "H -0.347 3.460 -2.284", "H 0.433 3.459 -0.412", "H 1.866 -0.532 -0.274", "H 0.357 -1.489 -3.588", "H 2.428 -0.296 -3.687", "H 0.472 0.615 -4.718", "H -2.813 0.867 -0.435", "H -1.942 0.643 -2.519", "H -2.081 -1.310 -1.376", "H -0.570 1.006 1.605", "H -2.724 -3.866 2.294", "H -3.035 -2.369 3.236", "H -1.637 -3.433 3.638", "H 0.984 -2.248 0.456", "H 2.542 -2.354 0.484", "H 1.333 1.860 1.961", "H -0.795 2.503 1.958", "H 2.053 1.014 0.352", "H 2.568 2.683 1.458"], "the products' complex": ["B -0.258 2.474 -2.459", "Si 0.519 1.690 -0.815", "O 1.591 0.431 -1.153", "Si 1.676 3.138 0.664", "Si -2.291 0.804 0.092", "O -0.653 0.981 0.211", "O 0.729 -3.214 0.341", "C -0.475 -2.968 0.397", "C -1.335 -3.293 1.583", "O -1.123 -2.366 -0.582", "O 0.425 -0.047 2.557", "O 2.456 -1.036 0.964", "O 0.420 -1.572 -2.525", "H -1.125 3.292 -2.128", "H 0.635 3.037 -3.102", "H -0.763 1.564 -3.129", "H 0.895 -0.812 -2.093", "H 2.785 3.859 -0.030", "H 0.773 4.192 1.215", "H 2.290 2.452 1.840", "H -2.962 2.117 0.270", "H -2.724 -0.107 1.176", "H -2.686 0.246 -1.222", "H -0.008 0.351 1.768", "H -1.528 -2.355 2.130", "H -2.306 -3.694 1.262", "H -0.824 -3.998 2.249", "H 0.649 0.706 3.125", "H 1.839 -0.672 1.644", "H 2.022 -1.872 0.702", "H 1.977 -0.063 -0.381", "H -0.503 -2.096 -1.344", "H -0.116 -1.169 -3.226"], "saddle 2": ["B 1.222 3.149 0.620", "Si 0.411 1.744 -0.556", "O 1.486 0.497 -0.943", "Si -0.426 2.471 -2.656", "Si -1.821 1.187 0.296", "O -0.655 -0.594 0.749", "O -0.840 -2.085 1.438", "C -1.283 -2.956 0.558", "C -1.571 -4.295 1.195", "O -1.464 -2.727 -0.633", "O 1.127 0.130 2.538", "O 3.135 -0.642 0.870", "O 0.293 -1.463 -2.376", "H 1.486 2.699 1.741", "H 2.258 3.528 0.063", "H 0.414 4.075 0.713", "H 1.099 -0.236 -1.489", "H -1.033 3.830 -2.581", "H 0.676 2.544 -3.662", "H -1.463 1.568 -3.235", "H -2.266 2.569 -0.151", "H -2.175 1.222 1.740", "H -2.739 0.298 -0.460", "H 0.019 -0.298 1.455", "H -1.203 -4.356 2.226", "H -2.664 -4.438 1.188", "H -1.115 -5.080 0.576", "H 1.186 1.102 2.467", "H 1.948 -0.184 2.078", "H 3.954 -0.127 0.927", "H 2.602 -0.206 0.154", "H -0.367 -1.840 -1.753", "H -0.232 -1.083 -3.097"]}, "run_times": ["search by a learned potential (OrbMol-v2) plus a model of solvation, 4 runs (33 atoms): 390 to 855 s each on 32 vCPUs (AMD EPYC, Intel Xeon).", "convergence of saddles, with the descents to their ends, by B3LYP-D4 in C-PCM water, in PySCF, 5 runs (33 atoms): 1,308 to 2,869 s each on 16 vCPUs (AMD EPYC, Intel Xeon).", "relaxation of the lowest candidates by B3LYP-D4 in C-PCM water, in PySCF, 3 runs (33 atoms): 538 to 2,339 s each on 16 vCPUs (AMD EPYC, Intel Xeon).", "vibrations by B3LYP-D4 in C-PCM water, in PySCF, 5 runs (33 atoms): 817 to 1,178 s each on 32 vCPUs (AMD EPYC, Intel Xeon).", "def2-TZVPD single points in PySCF, in four functionals in SMD water, and in ωB97M-V also in C-PCM and a vacuum, 7 runs (33 atoms): 971 to 1,204 s each on 8 vCPUs (AMD EPYC, Intel Xeon).", "search by a learned potential (OrbMol-v2) plus a model of solvation, 4 runs (15 to 18 atoms): 21 to 634 s each on 16 vCPUs (AMD EPYC, Intel Xeon).", "relaxation of the lowest candidates by B3LYP-D4 in C-PCM water, in PySCF, 5 runs (8 to 18 atoms): 30 to 246 s each on 4 vCPUs (AMD EPYC).", "vibrations by B3LYP-D4 in C-PCM water, in PySCF, 3 runs (15 to 18 atoms): 143 to 214 s each on 16 vCPUs (AMD EPYC, Intel Xeon).", "search by a learned potential (OrbMol-v2) plus a model of solvation, 2 runs (8 to 9 atoms): 22 to 279 s each on 4 vCPUs (AMD EPYC).", "vibrations by B3LYP-D4 in C-PCM water, in PySCF, 2 runs (8 to 9 atoms): 50 to 58 s each on 4 vCPUs (AMD EPYC).", "def2-TZVPD single points in PySCF, in four functionals in SMD water, and in ωB97M-V also in C-PCM and a vacuum, 5 runs (8 to 18 atoms): 44 to 325 s each on 4 vCPUs (AMD EPYC)."]}